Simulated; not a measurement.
{"formula": "Ca2Pd2Au", "space_group": "C2/c", "property": "optical response and colour of a metal", "method": {"name": "r²SCAN", "program": "dft", "known_error": "In our tests on 21 metals, its reflectance near 633 nm missed the measured one by 4 percentage points in the median, but by 19 to 28 in copper, TiN and AuAl₂, and in an earlier test by 38 in VN."}, "notes": ["The spectrum is that of independent particles, without local fields or spin–orbit coupling. The free electrons' damping isn't calculated, but taken as 0.1 eV. The transitions between bands are smeared by 0.1 eV, and their lifetimes, which would smooth peaks and dips, are left out.", "A reflectance is a flat surface's at normal incidence, and the colour is that of its mirror reflection in daylight. They and ε are means over polarisations. The film is free-standing and has that mean ε, and the sunlight is AM1.5G. The sphere is far smaller than the wavelength, and a value for a range is a mean over photon energy.", "r²SCAN puts the filled d bands of Au too high, so any transitions from them begin too low, in a true metal by some tenths of an eV.", "The lowest plasmon is taken as the first energy at which ε₁ rises through zero with an ε₂ under 2, or under 5 if that zero is sharp. The strongest peak of energy loss can lie far higher. Over 8 eV ε₁ often grazes zero, so the plasmon can be many eV wide, and another zero could have counted. Its energy hasn't been tested against measurement."], "structure": {"cell": {"a": 9.747, "b": 5.578, "c": 8.154, "beta": 106.29}, "sites": [["Ca", "8f", 0.151, 0.143, 0.1507], ["Pd", "8f", 0.1303, 0.3694, 0.4978], ["Au", "4e", 0, 0.6976, 0.25]], "relaxed_in": "r²SCAN", "starting_structure": "a calculated one from the Alexandria database"}, "values": {"unscreened_plasma_energy_of_free_electrons_eV": 3.88, "least_unscreened_plasma_energy_over_polarisations_eV": 3.68, "polarisation_of_plasmon_and_onset": "in the direction in which the crystal conducts best", "lowest_plasmon_eV": 8.16, "interband_onset_eV": null, "reflectance_percent": {"450 nm": 48, "550 nm": 48, "633 nm": 54, "650 nm": 55}, "permittivity_at_633_nm": {"ε1": -4.0, "ε2": 14}, "interband_ε2": {"0.5 eV": 35, "0.75 eV": 42, "1 eV": 25, "1.25 eV": 21, "1.5 eV": 20, "2 eV": 13, "3 eV": 8.4, "5 eV": 5.7}, "plasmonic_quality_−ε1/ε2_at_633_nm": 0.29, "colour_CIELAB": {"L*": 76, "a*": 4, "b*": 2, "C*": 4}, "sunlight_absorbed_by_an_opaque_piece_percent": 44, "daylight_through_a_10_nm_film_percent": 36, "width_of_hyperbolic_range_eV": 0.0, "absorption_of_a_small_sphere_in_water_um2_per_um3": {"400 to 700 nm": 24, "700 to 1350 nm": 6.8}, "mean_interband_ε2_from_800_to_2500_nm": 28}, "ground_state": {"method": "r²SCAN", "program": "dft", "energy_above_hull_meV_per_atom": 12, "magnetic_order": "none"}, "notes_on_the_results": {"notes": ["The free electrons' plasma energy is 3.88 eV (4.1 at 26° from a, 3.8 along b and 3.7 at 42° from c). The plasmon is given for light polarised in the direction in which the crystal conducts best. With the transitions between bands, the lowest plasmon lies at 8.16 eV, where that polarisation's ε₁ rises through zero and ε₂, with the free electrons' part, is 1.7.", "Up to 8 eV, the mean ε₂ of the transitions between bands has a local peak of 7.1 at 4.7 eV. For light polarised in the direction in which the crystal conducts best, the ε₂ of the transitions between bands is already over 1 at 0.3 eV, the lowest energy that is looked at, so no onset is given. A clear window, in which it stays under 1 just above the plasmon, is looked for only where the plasmon lies under 5 eV.", "At 633 nm, by axis, ε is −8.2 + 14i at 27° from c, −2.4 + 11i along b and −1.3 + 16i at 43° from a. Depending on the polarisation, the reflectance runs from 49 to 62%, a contrast of 13 points.", "The absorption of a small sphere of it in water has no strong, clear peak between 0.5 and 5 eV, but rises to 88 μm² per μm³ by 5 eV. The sphere's plasmon needs ε₁ near −3.5 and a small ε₂.", "From 3.36 eV to 4.80 eV, ε₁ is negative for one polarisation and positive for another, and that is the widest of several such stretches. But to count as hyperbolic it has to be larger in size than ε₂ in both, and no such range is 0.05 eV wide. Within that stretch it comes nearest at 4.28 eV, where ε is −1.7 + 4.6i at 29° from a and 1.9 + 5.8i at 45° from c."]}, "run_times": {"this_property": ["r²SCAN single point with independent-particle optics (10 atoms, 300 k-points, 150-point k-mesh for the optics, 178 bands, k·p interpolation between the k-points): 72 s on 16 vCPUs (AMD EPYC)."]}}